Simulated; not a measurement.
{"formula": "SrNiIn3", "space_group": "I4mm", "property": "plasma frequency and Fermi velocity", "method": {"name": "r²SCAN", "program": "The DFT code and BoltzTraP2 26.3.1", "known_error": "In our tests on 28 metals, its plasma frequencies missed the measured ones by 13% in the median and were mostly too high, most of all in the magnets Fe and FeSn, at 1.7 and 2.6 times the measured."}, "notes": ["BoltzTraP2 interpolated the bands from 153 irreducible k-points. The sums over the Fermi surface are at 300 K, without spin–orbit coupling. The plasma frequency is Drude's, unscreened. All electrons are taken to have one mean free path λ, which isn't calculated. Correlations that make electrons heavier are left out."], "structure": {"cell": {"a": 4.644, "c": 11.3}, "sites": [["Sr", "2a", 0, 0, 0], ["Ni", "2a", 0, 0, 0.3651], ["In", "2a", 0, 0, 0.5873], ["In", "4b", 0, 0.5, 0.2645]], "relaxed_in": "r²SCAN", "starting_structure": "a calculated one from the Alexandria database"}, "values": {"plasma_frequency_eV": 5.08, "rms_fermi_velocity_1e5_m_per_s": 6.74, "resistivity_times_mean_free_path_1e-16_ohm_m2": 13.6, "lowest_plasma_frequency_eV": 5.02, "highest_plasma_frequency_eV": 5.12, "resistivity_times_mean_free_path_along_best_axis_1e-16_ohm_m2": 13.0, "resistivity_times_mean_free_path_along_worst_axis_1e-16_ohm_m2": 15.0}, "ground_state": {"method": "r²SCAN", "program": "dft", "energy_above_hull_meV_per_atom": 75, "magnetic_order": "none"}, "notes_on_the_results": {"notes": ["The plasma frequency is 5.12 eV in the ab plane and 5.02 along c, with a root mean square of 5.08. On their own k-mesh, these sums have 0.53 states per eV and atom at the Fermi level.", "The resistivity times λ is 13.0 × 10⁻¹⁶ Ω m² in the ab plane and 15.0 along c, with a harmonic mean of 13.6."]}, "run_times": {"this_property": ["r²SCAN single point with band energies, 3 runs (5 atoms, 400 k-points): from 28 s (bands at 320 k-points) to 56 s (bands at 153 k-points) on 4 vCPUs, summing to 2.0 min.", "BoltzTraP2, band interpolation and Boltzmann transport, 2 runs (5 atoms, 4 bands): 11 s (65 irreducible k-points) and 11 s (153 irreducible k-points) on 4 vCPUs (AMD EPYC).", "Together these used 9.5 vCPU-minutes."]}}